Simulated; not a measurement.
{"formula": "LiTbGe", "space_group": "P-62m", "property": "optical response and colour of a metal", "method": {"name": "r²SCAN", "program": "our DFT code", "known_error": "In our tests on 21 metals, its reflectance near 633 nm missed the measured one by 4 percentage points in the median, but by 19 to 28 in copper, TiN and AuAl₂, and in an earlier test by 38 in VN."}, "notes": ["The spectrum is that of independent particles, without local fields or spin–orbit coupling. The free electrons' damping isn't calculated, but taken as 0.1 eV. The transitions between bands are smeared by 0.1 eV, and their lifetimes, which would smooth peaks and dips, are left out.", "A reflectance is a flat surface's at normal incidence, and the colour is that of its mirror reflection in daylight. They and ε are means over polarisations. The film is free-standing and has that mean ε, and the sunlight is AM1.5G. The sphere is far smaller than the wavelength, and a value for a range is a mean over photon energy.", "The 4f electrons of Tb are held in the core, so every transition from or to them is missing.", "The remaining notes are on the crystal's structure and ground state.", "Tb is calculated as trivalent, with its 4f electrons held in the core, so their moment and levels are left out. Its PAW file is pslibrary's, regenerated with an added f projector that was set by agreement with VASP."], "caution": "Some of these results are doubtful; see the notes after them.", "values": {"unscreened_plasma_energy_of_free_electrons_eV": null, "polarisation_of_plasmon_and_onset": "none, as they are those of the mean ε", "lowest_plasmon_eV": null, "interband_onset_eV": null, "reflectance_percent": {"450 nm": 53, "550 nm": 49, "633 nm": 50, "650 nm": 50}, "permittivity_at_633_nm": {"ε1": 11, "ε2": 22}, "interband_ε2": {"0.5 eV": 14, "0.75 eV": 9.3, "1 eV": 10, "1.25 eV": 14, "1.5 eV": 16, "2 eV": 21, "3 eV": 14, "5 eV": 6.0}, "colour_CIELAB": {"L*": 76, "a*": 1, "b*": -3, "C*": 3}, "sunlight_absorbed_by_an_opaque_piece_percent": 52, "daylight_through_a_10_nm_film_percent": 21, "width_of_hyperbolic_range_eV": 0.0, "absorption_of_a_small_sphere_in_water_um2_per_um3": {"400 to 700 nm": 12, "700 to 1350 nm": 3.2}, "mean_interband_ε2_from_800_to_2500_nm": 12}, "structure": {"cell": {"a": 7.089, "c": 4.245}, "sites": [["Li", "3f", 0.2328, 0, 0], ["Tb", "3g", 0.5782, 0, 0.5], ["Ge", "1b", 0, 0, 0.5], ["Ge", "2c", "1/3", "2/3", 0]], "relaxed_in": "r²SCAN", "starting_structure": "a calculated one from the Materials Project"}, "ground_state": {"method": "r²SCAN", "program": "our DFT code", "energy_above_hull_meV_per_atom": 0, "magnetic_order_without_4f_moments": "none"}, "notes_on_the_results": {"notes": ["In this method it is a semimetal, whose few free carriers depend on how the Fermi level is smeared. Their plasma energy comes out about 0.8 eV (0.5 across c and 1.2 along c), which is too rough to count as a value, and the plasmon gets none either.", "Up to 8 eV, the mean ε₂ of the transitions between bands has local peaks of 22 at 2.4 eV and 7.5 at 5.6 eV. It is already over 1 at 0.3 eV, the lowest energy that is looked at, so no onset is given.", "At 633 nm, depending on the polarisation, it reflects 52% across c and 46% along c, a contrast of 6 points.", "The absorption of a small sphere of it in water has no strong, clear peak between 0.5 and 5 eV, but rises to 85 μm² per μm³ by 5 eV. The sphere's plasmon needs ε₁ near −3.5 and a small ε₂.", "From 3.65 eV to 4.86 eV, ε₁ is negative for one polarisation and positive for another, and that is the widest of several such stretches. But to count as hyperbolic it has to be larger in size than ε₂ in both, and no such range is 0.05 eV wide. Within that stretch it comes nearest at 4.48 eV, where ε is −2.7 + 8.6i across c and 3.0 + 9.5i along c.", "The remaining notes are on the crystal's structure and ground state.", "The ground state's bands, in r²SCAN, touch or overlap only slightly, and that functional can close a real gap."]}, "run_times": {"this_property": ["Our DFT code, r²SCAN single point with independent-particle optics (9 atoms, 360 k-points, 69 empty bands): 28 min on 4 vCPUs (AMD EPYC)."]}}